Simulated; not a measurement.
{"formula": "FePd2Zn", "space_group": "P4/mmm", "property": "magnetocrystalline anisotropy and orbital moments", "method": {"name": "r²SCAN with spin–orbit coupling, in the projected form, by second variation, summed by tetrahedra", "program": "dft", "known_error": "On 20 ferromagnetic metals in our tests, given their measured structures and orders, it had the measured easy direction for 16 and the anisotropy constant within a factor of two for 10, but another order can reverse its sign. r²SCAN has no unique form for spins that can tilt. On 60 random magnets with small cells, in the DFT code but with smearing, older PAW data and coarser k-meshes, the spin–orbit part in its multicollinear form, which we trust less, differed from the projected form's by a median of 21%, and had the other sign for 6. In the projected form, second variation came within 10% of self-consistent runs for 56 of the 58 of those that had both."}, "notes": ["The anisotropy is for 0 K, and includes the dipolar energy. We haven't tested the orbital moments against measurements.", "The remaining notes are on the crystal's structure and ground state.", "r²SCAN puts the magnetic metals Cr, Fe and Co too low in energy beside many of their compounds, so one that has been made can seem unstable, most of all where that element is among its competing phases.", "r²SCAN can give a metal moments that are too large, or that the real one lacks, and can choose the wrong order."], "caution": "Some of these results are doubtful; see the notes after them.", "structure": {"cell": {"a": 2.797, "c": 7.076}, "sites": [["Fe", "1a", 0, 0, 0], ["Pd", "2h", 0.5, 0.5, 0.2528], ["Zn", "1b", 0, 0, 0.5]], "relaxed_in": "r²SCAN", "starting_structure": "a calculated one from the Alexandria database"}, "values": {"anisotropy_constant_MJ_per_m3": -0.39, "anisotropy_energy_meV_per_magnetic_atom": -0.14, "easy_plane_at_right_angles_to": "c", "direction_is_clear_of_the_k_point_error": true, "field_that_turns_it_out_of_the_plane_T": 1.3, "spin_magnetisation_T": 0.75, "orbital_moments_μB": {"spins along c": {"Fe": 0.073, "Pd": 0.018}, "spins along a": {"Fe": 0.051, "Pd": 0.02}}}, "ground_state": {"method": "r²SCAN", "program": "dft", "energy_above_hull_meV_per_atom": 26, "magnetic_order": "ferromagnetic"}, "notes_on_the_results": {"notes": ["Spin–orbit coupling is added to the collinear state by second variation. In r²SCAN the spin moments within atomic spheres are Fe 3.35, Pd 0.19 μB.", "The spins lie in the plane at right angles to c. Along c they cost 0.135 meV per magnetic atom more, so K = −0.391 MJ/m³, to within about 0.035 from the k-points and how they are summed.", "In meV per magnetic atom, the energy along a less that along c is made of −0.033 from spin–orbit coupling in second variation with smearing, +0.002 from removing the smearing and −0.103 from the dipolar fields between the atoms (without a sample's shape). Half the change in each element's spin–orbit energy is Fe +0.275, Pd −0.315, Zn +0.008. That splits what two elements cause together equally between them, and would add up to the first part if second order were exact.", "Orbital moments are means over a site's atoms, projected on orthogonalised (Löwdin) atomic orbitals, in second variation, and positive where parallel to the atom's spin.", "As a magnet it has no easy axis, and so no magnetic hardness.", "The elements' parts nearly cancel, so second variation may be far off a self-consistent result.", "The dipolar part is summed over the spin density of the run without spin–orbit coupling. It leaves out each atom's field on itself, taking an atom to be all the points that lie nearest to it. With touching spheres as the atoms, it would be −0.102 meV per magnetic atom, in place of −0.103.", "In its projected form, r²SCAN sees the spin density only along the direction that is being tested, so a tilt of the spins away from that direction has no exchange field.", "The finest k-mesh has 27,378 points. The directions' energies are summed on it by tetrahedra, which have no smearing but converge more slowly with the k-mesh. The density, the spin and orbital moments and the elements' shares have a Gaussian smearing of 0.1 eV. The PAW data and the cutoff, of 561 eV, are the defaults of the DFT code."]}, "run_times": {"this_property": ["r²SCAN single point (4 atoms, 1,014 k-points, spin-polarised): 13 s on 4 vCPUs (Intel Xeon).", "NumPy and SciPy, dipolar sum over the spin density: 1 s on 4 vCPUs (Intel Xeon).", "r²SCAN single point with force-theorem magnetic anisotropy, continued from the converged state, 2 runs (4 atoms, 1,014 k-points, spin-polarised): 1.8 min (8,112-point k-mesh for the non-self-consistent bands) and 4.5 min (27,378-point k-mesh for the non-self-consistent bands) on 4 vCPUs (Intel Xeon).", "Together these used 26 vCPU-minutes."]}}